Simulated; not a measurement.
{"formula": "RbCdHfF7", "space_group": "Cmcm", "property": "relaxed structure and formation energy", "method": {"name": "r²SCAN", "program": "dft", "known_error": "On oxides and halides in our tests, it missed measured formation enthalpies by 0.07 eV per atom and volumes by 1% on average. Its competing phases and elements may have used any of our builds. Put on one zero, their energies agreed within 0.13 meV per atom in nine of ten, but about one magnetic run in fifty ended in another state."}, "notes": ["A learned potential took the relaxation's first steps, and DFT finished it. No distortion of lower symmetry was looked for, except any that an order of spins or orbitals brings, so the crystal may be unstable against one.", "The values with spin–orbit coupling rest on a further run, with no atom moved. All the others leave it out.", "The hull is built from a list of measured and predicted phases of these elements, in the same method. Most of those were relaxed by a learned potential and then loosely by DFT, which in a few left the potential's cell as it was.", "In our tests the cohesive energies of 22 transition metals missed by 0.4 eV per atom on average, and a compound carries its elements' errors in proportion.", "A label such as F1 counts that element's sites, in the structure's order.", "The formation energy is relative to bcc Rb, hcp Cd, hcp Hf and F₂ molecules.", "Our list of phases has no other structure of this formula, so none was compared.", "The relaxed crystal is itself among the listed phases, one from the Materials Project.", "The gap of a halide in r²SCAN is typically 25 to 35% too narrow, by our tests."], "structure": {"cell": {"a": 6.805, "b": 11.065, "c": 8.504}, "sites": [["Rb", "4a", 0, 0, 0], ["Cd", "4c", 0, 0.3084, 0.25], ["Hf", "4c", 0, 0.694, 0.25], ["F", "4c", 0, 0.5106, 0.25], ["F", "8f", 0, 0.2954, 0.5142], ["F", "8g", 0.1768, 0.8492, 0.25], ["F", "8g", 0.2058, 0.142, 0.25]], "relaxed_in": "r²SCAN", "before_relaxation": {"source": "a calculated one from the Materials Project", "space_group": "Cmcm", "cell": {"a": 6.886, "b": 11.305, "c": 8.616}, "sites": [["Rb", "4a", 0, 0, 0], ["Cd", "4c", 0, 0.3092, 0.25], ["Hf", "4c", 0, 0.6925, 0.25], ["F", "4c", 0, 0.5122, 0.25], ["F", "8f", 0, 0.297, 0.5167], ["F", "8g", 0.1757, 0.8462, 0.25], ["F", "8g", 0.2074, 0.1422, 0.25]]}}, "values": {"formation_energy_eV_per_atom": -3.454, "energy_above_hull_meV_per_atom": 0, "cohesive_energy_eV_per_atom": 4.89, "band_gap_eV": 6.02, "gap_is_direct": true, "least_direct_gap_eV": 6.02, "density_g_per_cm3": 5.28, "volume_Å3_per_atom": 16.01, "magnetic_order": "none", "formation_energy_with_spin_orbit_eV_per_atom": -3.451, "band_gap_with_spin_orbit_eV": 6.02, "least_direct_gap_with_spin_orbit_eV": 6.02, "dimensions_of_bonding": 3, "is_polar": false, "nearest_neighbours_Å": {"Hf–F": 2.01, "Cd–F": 2.24, "Rb–F": 2.96}, "neighbours": {"Rb": "10 F (4 at 2.96, 4 at 2.99 and 2 at 3.27 Å)", "Cd": "7 F (1 at 2.24, 4 at 2.25 and 2 at 2.31 Å) [CdF₇ pentagonal bipyramid]", "Hf": "7 F at 2.01 to 2.10 Å [HfF₇ pentagonal bipyramid]", "F1": "1 Hf at 2.03 Å and 1 Cd at 2.24 Å (Hf–F–Cd 180°)", "F2": "1 Hf at 2.01 Å, 1 Cd at 2.25 Å (Hf–F–Cd 173°) and 1 Rb at 3.27 Å", "F3 and F4": "1 Hf at 2.08 to 2.10 Å, 1 Cd at 2.25 to 2.31 Å (Hf–F–Cd 111 to 113°) and 2 Rb at 2.96 to 2.99 Å"}, "shortest_distances_of_other_pairs_Å": {"Cd–Hf": 3.63, "Rb–Hf": 4.0}, "lowest_mixture_of_other_formulas": [{"formula": "RbHfF5", "space_group": "Cmce", "share_of_atoms": 0.7, "formation_energy_eV_per_atom": -3.859, "structure_is_from": "the Materials Project"}, {"formula": "CdF2", "space_group": "Fm-3m", "share_of_atoms": 0.3, "formation_energy_eV_per_atom": -2.495, "structure_is_from": "the Materials Project"}], "energy_above_that_mixture_meV_per_atom": -4}, "notes_on_the_results": {"notes": ["Through its 7 F, Cd shares edges with 2 Hf, and corners with 3 Hf. Through its 7 F, Hf shares edges with 2 Cd, and corners with 3 Cd. That count leaves out Rb.", "No moments survive from a start with parallel spins.", "The band gap is direct, at Γ."]}, "run_times": {"relaxation_and_ground_state": ["r²SCAN single point, 3 runs (20 atoms): from 6 s (3×3×3 k-mesh) to 19 s (144 k-points) on 4 vCPUs (AMD EPYC 9R45), summing to 35 s.", "r²SCAN relaxation (20 atoms, 36 k-points, 5 steps): 20 s on 4 vCPUs (AMD EPYC 9R14).", "r²SCAN single point with band energies (20 atoms, 36 k-points, bands at 47 k-points): 6 s on 16 vCPUs (AMD EPYC).", "r²SCAN single point with band energies (20 atoms, 36 k-points, bands at 4 k-points): 13 s on 4 vCPUs (Intel Xeon 6975P-C).", "r²SCAN+SOC single point with band energies (20 atoms, 3×3×3 k-mesh, bands at 9 k-points): 25 s on 4 vCPUs (Intel Xeon 6975P-C).", "Together these used 7.8 vCPU-minutes."]}}